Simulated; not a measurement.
{"formula": "ZrAl2", "space_group": "P6_3/mmc", "property": "relaxed structure and ground state", "method": {"name": "r²SCAN-L", "program": "VASP 6.6.1", "in_general": "The crystal is relaxed with density functional theory in VASP, a plane-wave PAW code, using r²SCAN-L, a meta-GGA functional that takes the density's Laplacian in place of the orbitals' kinetic energy, with spin. DFT starts from a learned potential's guess (PET-MAD or PET-OMat) where that lies near the starting structure, and from the starting structure too where the guess goes far. A few collinear magnetic orders are tried wherever a moment survives, and the relaxation keeps the starting symmetry unless such an order lowers it. All this is at 0 K, for perfectly ordered crystals, without zero-point energy, spin–orbit coupling, a Hubbard U or long-range dispersion forces. VASP gives the energies, forces and stresses, and our own optimiser moves the atoms and the cell, with the stress corrected for the finite cutoff. With moments it converges badly in VASP at these settings. In our tests on 16 small magnets a tenth of its runs failed, and only four crystals had a result after four or more hours on 16 CPUs. Four elements that it doesn't take here converged in it to energies that seem too low by over 0.1 eV per atom, and a compound could do the same.", "caveats": ["In our tests this functional took one or more elements, which it isn't run on, to energies that seem too low by over 0.1 eV per atom. A compound could do the same."]}, "values": {"volume_Å3_per_atom": 17.38, "density_g_per_cm3": 4.62, "formation_energy_eV_per_atom": -0.598, "band_gap_eV": 0.0, "magnetic_order": "none"}, "structure": {"cell": {"a": 5.261, "c": 8.702}, "sites": [["Zr", "4f", "1/3", "2/3", 0.0646], ["Al", "2a", 0, 0, 0], ["Al", "6h", 0.8293, 0.6586, 0.25]], "relaxed_in": "r²SCAN-L", "starting_structure": "a calculated one from the Materials Project", "before_relaxation": {"space_group": "P6_3/mmc", "cell": {"a": 5.276, "c": 8.739}, "sites": [["Zr", "4f", "1/3", "2/3", 0.0651], ["Al", "2a", 0, 0, 0], ["Al", "6h", 0.8293, 0.6586, 0.25]]}}, "notes_on_the_results": {"notes": ["Relaxed ZrAl₂: space group P6_3/mmc, 12 atoms in the primitive cell, 17.38 Å³ per atom, 4.62 g/cm³", "Neighbours: Zr has 12 Al (9 at 3.09 and 3 at 3.11 Å) and 4 Zr (1 at 3.23 and 3 at 3.24 Å). Al1 has 6 Al at 2.67 Å and 6 Zr at 3.09 Å [icosahedron]. Al2 has 6 Al (2 at 2.57, 2 at 2.67 and 2 at 2.69 Å) and 6 Zr (4 at 3.09 and 2 at 3.11 Å) [icosahedron].", "Formation energy: −0.598 eV per atom, from hcp Zr (space group P6_3/mmc) and fcc Al (space group Fm-3m).", "Magnetism: no moments. No lower state came from starting with parallel spins.", "Band gap (r²SCAN-L): none, so it is a metal. The density of states at the Fermi level, averaged over about 0.1 eV, is 0.32 per eV per atom."]}, "run_times": {"this_calculation": ["VASP, r²SCAN-L single point, 4 runs (12 atoms): from 95 s (144 k-points, light settings) to 11 min (144 k-points, spin-polarised, light settings) on 4 vCPUs, summing to 27 min.", "The learned potential PET-OMat, finite-difference Hessian to precondition DFT's relaxation, 2 runs (12 atoms): 8 to 9 s each on 4 vCPUs (AMD EPYC).", "VASP, r²SCAN-L relaxation, 2 runs (12 atoms): 3.2 min (144 k-points, 4 steps) and 3.9 min (320 k-points, 3 steps) on 16 vCPUs (Intel Xeon).", "VASP, r²SCAN-L single point with band energies (12 atoms, 320 k-points, bands at 64 k-points): 2.8 min on 16 vCPUs (AMD EPYC).", "Together these used 4.4 vCPU-hours."]}}